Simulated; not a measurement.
{"formula": "La5YCo3", "space_group": "C2/m", "property": "electric field gradients and quadrupole couplings", "method": {"name": "r²SCAN", "program": "dft", "known_error": "In our tests on 74 crystals, 83 quadrupole couplings of various elements lay typically 10% from the measured ones, and within 25% four times in five, though small ones can be far off."}, "notes": ["The gradients are for atoms at rest. Vzz is the tensor's principal value of largest size. A coupling is the size of eQVzz/h, for the isotope's tabulated quadrupole moment Q (Stone, IAEA, INDC(NDS)-0833, 2021). A site's number counts its element's sites in the structure's order.", "The remaining notes are on the crystal's structure and ground state.", "r²SCAN puts the magnetic metals Cr, Fe and Co too low in energy beside many of their compounds, so one that has been made can seem unstable, most of all where that element is among its competing phases."], "caution": "Some of these results are doubtful; see the notes after them.", "values": {"sites": {"La1": {"Vzz_1e21_V_per_m2": -4.23, "asymmetry": 0.22, "isotope": "139La", "quadrupole_coupling_size_MHz": 21.1, "highest_NQR_line_MHz": 4.5}, "La2": {"Vzz_1e21_V_per_m2": -2.03, "asymmetry": 0.01, "isotope": "139La", "quadrupole_coupling_size_MHz": 10.1, "highest_NQR_line_MHz": 2.17}, "La3": {"Vzz_1e21_V_per_m2": 2.81, "asymmetry": 0.58, "isotope": "139La", "quadrupole_coupling_size_MHz": 14.0, "highest_NQR_line_MHz": 2.89}, "La4": {"Vzz_1e21_V_per_m2": -2.64, "asymmetry": 0.38, "isotope": "139La", "quadrupole_coupling_size_MHz": 13.1, "highest_NQR_line_MHz": 2.78}, "Y": {"Vzz_1e21_V_per_m2": 7.05, "asymmetry": 0.65}, "Co1": {"Vzz_1e21_V_per_m2": 5.58, "asymmetry": 0.09, "Vzz_axis": "towards a neighbouring La", "isotope": "59Co", "quadrupole_coupling_size_MHz": 56.7, "highest_NQR_line_MHz": 12.1}, "Co2": {"Vzz_1e21_V_per_m2": -5.64, "asymmetry": 0.42, "Vzz_axis": "towards a neighbouring La", "isotope": "59Co", "quadrupole_coupling_size_MHz": 57.3, "highest_NQR_line_MHz": 12.0}, "Co3": {"Vzz_1e21_V_per_m2": -6.25, "asymmetry": 0.24, "Vzz_axis": "along its bonds to La and Y", "isotope": "59Co", "quadrupole_coupling_size_MHz": 63.5, "highest_NQR_line_MHz": 13.5}, "Co4": {"Vzz_1e21_V_per_m2": -5.51, "asymmetry": 0.65, "Vzz_axis": "along b (towards a neighbouring La)", "isotope": "59Co", "quadrupole_coupling_size_MHz": 56.0, "highest_NQR_line_MHz": 11.5}}}, "structure": {"cell": {"a": 12.416, "b": 9.364, "c": 10.178, "beta": 115.5}, "sites": [["La", "4g", 0, 0.3099, 0], ["La", "4i", 0.1056, 0, 0.287], ["La", "4i", 0.4392, 0, 0.6246], ["La", "8j", 0.1657, 0.1863, 0.6724], ["Y", "4i", 0.233, 0, 0.039], ["Co", "2a", 0, 0, 0], ["Co", "2c", 0, 0, 0.5], ["Co", "4i", 0.3321, 0, 0.8364], ["Co", "4i", 0.3361, 0, 0.3352]], "relaxed_in": "r²SCAN", "starting_structure": "a calculated one from the Alexandria database"}, "ground_state": {"method": "r²SCAN", "program": "dft", "energy_above_hull_meV_per_atom": 101, "magnetic_order": "none"}, "notes_on_the_results": {"notes": ["By Löwdin's projections, Co1's d orbitals hold 8.03 electrons, and dxy + dx²−y² − (dxz + dyz)/2 − dz² is 0.00, with z along the axis of Vzz; Co2's d orbitals hold 8.01 electrons, and dxy + dx²−y² − (dxz + dyz)/2 − dz² is +0.04, with z along the axis of Vzz; Co3's d orbitals hold 8.02 electrons, and dxy + dx²−y² − (dxz + dyz)/2 − dz² is +0.04, with z along the axis of Vzz. These counts move charge from anions to cations, so they compare only between sites with like neighbours, and to about 0.03 electron. A positive imbalance makes Vzz more positive, but uneven p orbitals, which aren't counted, often outweigh it.", "At La1, La2, La3, La4 and Y, a coarser mesh of k-points may change the gradient by up to a quarter, or by 0.04 × 10²¹ V/m² where it is small."]}, "run_times": {"this_property": ["r²SCAN single point with electric field gradients, 2 runs (18 atoms): 31 s (192 k-points) and 51 s (384 k-points) on 16 vCPUs (AMD EPYC).", "r²SCAN single point (18 atoms, 192 k-points): 53 s on 16 vCPUs (AMD EPYC).", "Together these used 36 vCPU-minutes."]}}